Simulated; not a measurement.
{"formula": "Mn3RuRh12", "space_group": "P4/mmm", "property": "Mössbauer parameters", "of": {"nucleus": "99Ru"}, "method": {"name": "r²SCAN", "program": "dft", "known_error": "In our tests its isomer shifts missed 11 measured ones by 0.06 mm/s on average, of a range of 1.9."}, "notes": ["The parameters are for atoms at rest. Velocities are for the γ ray of 89.4 keV. The coupling is eQVzz, for the excited level's tabulated quadrupole moment Q of +231 mb (Stone, IAEA, INDC(NDS)-0833, 2021).", "The hyperfine field rests on the calculated magnetic order, leaves out its orbital and dipolar parts, which can be as large, and isn't given as a value. In our tests on two oxides, with parallel spins, it was 0.9 and 2.9 times the measured one.", "The isomer shift is against Ru metal, from the density at the nucleus by a straight line that is fitted to the measured shifts of 11 sites. Four of those are complex ions, which we calculated in salts of our own choice. We haven't compared this nucleus's calculated couplings with measured ones.", "The gradients are those of the magnetic state, whose order, uneven filling of the orbitals or slight distortion can give a site a gradient or an asymmetry that the structure's symmetry forbids.", "The remaining notes are on the crystal's structure and ground state.", "r²SCAN can give a metal moments that are too large, or that the real one lacks, and can choose the wrong order."], "caution": "Some of these results are doubtful; see the notes after them.", "structure": {"cell": {"a": 3.79, "c": 15.272}, "sites": [["Mn", "1a", 0, 0, 0], ["Mn", "2g", 0, 0, 0.2494], ["Ru", "1b", 0, 0, 0.5], ["Rh", "1c", 0.5, 0.5, 0], ["Rh", "1d", 0.5, 0.5, 0.5], ["Rh", "2h", 0.5, 0.5, 0.2504], ["Rh", "4i", 0, 0.5, 0.1248], ["Rh", "4i", 0, 0.5, 0.3773]], "relaxed_in": "r²SCAN", "starting_structure": "a calculated one from the Alexandria database"}, "values": {"sites": {"Ru": {"isomer_shift_mm_per_s": -0.07, "quadrupole_coupling_mm_per_s": 0.02, "contact_hyperfine_field_T": null}}}, "ground_state": {"method": "r²SCAN", "program": "dft", "energy_above_hull_meV_per_atom": 12, "magnetic_order": "antiferromagnetic"}, "notes_on_the_results": {"notes": ["At Ru, a coarser mesh of k-points changes the quadrupole coupling by 0.01 mm/s.", "So its gradient, in 10²¹ V/m², isn't given as a value: Vzz = +0.25 along c and η = 0.", "At Ru the calculation gives a contact hyperfine field of zero.", "By Löwdin's projections, Ru's d orbitals hold 7.17 electrons, and dxy + dx²−y² − (dxz + dyz)/2 − dz² is +0.04, with z along the axis of Vzz. These counts move charge from anions to cations, so they compare only between sites with like neighbours, and to about 0.03 electron. A positive imbalance makes Vzz more positive, but uneven p orbitals, which aren't counted, often outweigh it."]}, "run_times": {"this_property": ["r²SCAN single point with electric field gradients, 2 runs (32 atoms, spin-polarised): 2.2 min (128 k-points) and 3.1 min (242 k-points) on 16 vCPUs (Intel Xeon).", "r²SCAN single point (32 atoms, 648 k-points, spin-polarised): 16 min on 16 vCPUs (Intel Xeon).", "Together these used 5.6 vCPU-hours."]}}